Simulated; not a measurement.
{"formula": "CaNb2O(P4O13)(P2O7)", "space_group": "C2/m", "property": "infrared spectrum", "method": {"name": "r²SCAN, from the harmonic vibrations at Γ and the Born charges", "program": "dft", "known_error": "In our tests of r²SCAN on 200 measured infrared and Raman lines of 41 crystals, half of the frequencies were within 1.6% and nine in ten within 7%, soft ones worst, but no intensity was compared with a measurement."}, "notes": ["By symmetry, the optical modes are 48Ag + 42Bg, seen in Raman spectra alone; and 39Au + 48Bu, seen in infrared spectra alone.", "Only a few kinds of bond are examined in naming a mode's motion, so it may also stretch others.", "The lines are at their harmonic, transverse frequencies. Stability away from Γ wasn't calculated. Intensities are areas, averaged over directions and for a mole of the formula as it's written. A relative one has the largest as 100, and is null where symmetry forbids the line. Brackets give the direction of the field that is absorbed. Only the main shares of the kinetic energy are given.", "The remaining notes are on the crystal's structure and ground state.", "The gap in r²SCAN is typically 20 to 30% too narrow, by our tests."], "caution": "Some of these results are doubtful; see the notes after them.", "values": {"infrared_active_lines": 87, "strongest_line_cm-1": 904, "its_intensity_km_per_mol": 5017, "total_intensity_km_per_mol": 36174, "highest_polar_longitudinal_frequency_cm-1": 1330, "lines": [{"frequency_cm-1": 34, "symmetry": "Bg", "relative_intensity": null, "raman_active": true, "kinetic_energy": "O 67%, Nb 21%"}, {"frequency_cm-1": 42, "symmetry": "Bg", "relative_intensity": null, "raman_active": true, "kinetic_energy": "O 73%, P 16%"}, {"frequency_cm-1": 43, "symmetry": "Bg", "relative_intensity": null, "raman_active": true, "kinetic_energy": "O 78%"}, {"frequency_cm-1": 46, "symmetry": "Au (∥ b)", "relative_intensity": 0, "raman_active": false, "kinetic_energy": "O 77%", "motion": "bends P₄O₁₃ groups"}, {"frequency_cm-1": 62, "symmetry": "Bg", "relative_intensity": null, "raman_active": true, "kinetic_energy": "O 87%", "motion": "turns P₂O₇ groups"}, {"frequency_cm-1": 65, "symmetry": "Au (∥ b)", "relative_intensity": 0, "raman_active": false, "kinetic_energy": "O 62%, P 20%"}, {"frequency_cm-1": 66, "symmetry": "Bg", "relative_intensity": null, "raman_active": true, "kinetic_energy": "O 55%, Nb 23%, P 18%"}, {"frequency_cm-1": 67, "symmetry": "Ag", "relative_intensity": null, "raman_active": true, "kinetic_energy": "O 56%, P 22%"}, {"frequency_cm-1": 71, "symmetry": "Ag", "relative_intensity": null, "raman_active": true, "kinetic_energy": "O 46%, Nb 36%, P 17%"}, {"frequency_cm-1": 78, "symmetry": "Bu (⊥ b)", "relative_intensity": 0, "raman_active": false, "kinetic_energy": "O 68%, P 18%"}, {"frequency_cm-1": 83, "symmetry": "Bu (⊥ b)", "relative_intensity": 0, "raman_active": false, "kinetic_energy": "O 67%, Nb 20%"}, {"frequency_cm-1": 90, "symmetry": "Au (∥ b)", "relative_intensity": 0, "raman_active": false, "kinetic_energy": "O 70%, P 20%", "motion": "bends P₄O₁₃ groups"}, {"frequency_cm-1": 93, "symmetry": "Bg", "relative_intensity": null, "raman_active": true, "kinetic_energy": "O 69%, P 27%"}, {"frequency_cm-1": 99, "symmetry": "Bu (⊥ b)", "relative_intensity": 0, "raman_active": false, "kinetic_energy": "O 60%, Nb 20%, P 18%"}, {"frequency_cm-1": 102, "symmetry": "Ag", "relative_intensity": null, "raman_active": true, "kinetic_energy": "O 50%, Nb 24%, P 16%"}, {"frequency_cm-1": 102, "symmetry": "Bg", "relative_intensity": null, "raman_active": true, "kinetic_energy": "O 74%, P 20%"}, {"frequency_cm-1": 113, "symmetry": "Au (∥ b)", "relative_intensity": 0, "raman_active": false, "kinetic_energy": "O 84%"}, {"frequency_cm-1": 114, "symmetry": "Bg", "relative_intensity": null, "raman_active": true, "kinetic_energy": "O 70%"}, {"frequency_cm-1": 119, "symmetry": "Ag", "relative_intensity": null, "raman_active": true, "kinetic_energy": "O 69%, Ca 17%"}, {"frequency_cm-1": 130, "symmetry": "Bu (⊥ b)", "relative_intensity": 0, "raman_active": false, "kinetic_energy": "O 55%, P 25%"}, {"frequency_cm-1": 134, "symmetry": "Bu (⊥ b)", "relative_intensity": 0, "raman_active": false, "kinetic_energy": "O 48%, Nb 30%"}, {"frequency_cm-1": 135, "symmetry": "Au (∥ b)", "relative_intensity": 0, "raman_active": false, "kinetic_energy": "O 91%"}, {"frequency_cm-1": 137, "symmetry": "Ag", "relative_intensity": null, "raman_active": true, "kinetic_energy": "O 45%, P 24%, Nb 23%"}, {"frequency_cm-1": 142, "symmetry": "Bg", "relative_intensity": null, "raman_active": true, "kinetic_energy": "O 85%"}, {"frequency_cm-1": 142, "symmetry": "Ag", "relative_intensity": null, "raman_active": true, "kinetic_energy": "O 78%", "motion": "bends P₄O₁₃ groups"}, {"frequency_cm-1": 153, "symmetry": "Au (∥ b)", "relative_intensity": 0, "raman_active": false, "kinetic_energy": "O 97%", "motion": "bends P₂O₇ groups"}, {"frequency_cm-1": 153, "symmetry": "Ag", "relative_intensity": null, "raman_active": true, "kinetic_energy": "O 78%"}, {"frequency_cm-1": 165, "symmetry": "Bu (⊥ b)", "relative_intensity": 1, "raman_active": false, "kinetic_energy": "O 72%, P 17%"}, {"frequency_cm-1": 165, "symmetry": "Ag", "relative_intensity": null, "raman_active": true, "kinetic_energy": "O 71%, P 17%"}, {"frequency_cm-1": 168, "symmetry": "Au (∥ b)", "relative_intensity": 0, "raman_active": false, "kinetic_energy": "O 73%, Ca 16%", "motion": "bends P₄O₁₃ groups"}, {"frequency_cm-1": 170, "symmetry": "Bu (⊥ b)", "relative_intensity": 1, "raman_active": false, "kinetic_energy": "O 54%, Ca 34%"}, {"frequency_cm-1": 171, "symmetry": "Bg", "relative_intensity": null, "raman_active": true, "kinetic_energy": "O 76%"}, {"frequency_cm-1": 178, "symmetry": "Bu (⊥ b)", "relative_intensity": 0, "raman_active": false, "kinetic_energy": "O 84%"}, {"frequency_cm-1": 179, "symmetry": "Bg", "relative_intensity": null, "raman_active": true, "kinetic_energy": "O 90%"}, {"frequency_cm-1": 179, "symmetry": "Au (∥ b)", "relative_intensity": 0, "raman_active": false, "kinetic_energy": "O 82%"}, {"frequency_cm-1": 188, "symmetry": "Bu (⊥ b)", "relative_intensity": 2, "raman_active": false, "kinetic_energy": "O 74%"}, {"frequency_cm-1": 189, "symmetry": "Ag", "relative_intensity": null, "raman_active": true, "kinetic_energy": "O 90%", "motion": "bends P₂O₇ groups"}, {"frequency_cm-1": 194, "symmetry": "Bu (⊥ b)", "relative_intensity": 0, "raman_active": false, "kinetic_energy": "O 77%"}, {"frequency_cm-1": 195, "symmetry": "Bg", "relative_intensity": null, "raman_active": true, "kinetic_energy": "O 72%"}, {"frequency_cm-1": 195, "symmetry": "Ag", "relative_intensity": null, "raman_active": true, "kinetic_energy": "O 56%, Ca 22%"}, {"frequency_cm-1": 203, "symmetry": "Ag", "relative_intensity": null, "raman_active": true, "kinetic_energy": "O 69%", "motion": "bends P₄O₁₃ groups"}, {"frequency_cm-1": 205, "symmetry": "Au (∥ b)", "relative_intensity": 3, "raman_active": false, "kinetic_energy": "O 93%", "motion": "bends P₂O₇ groups"}, {"frequency_cm-1": 211, "symmetry": "Bg", "relative_intensity": null, "raman_active": true, "kinetic_energy": "O 80%", "motion": "bends P₄O₁₃ groups"}, {"frequency_cm-1": 222, "symmetry": "Bu (⊥ b)", "relative_intensity": 1, "raman_active": false, "kinetic_energy": "O 67%, Ca 19%"}, {"frequency_cm-1": 224, "symmetry": "Bu (⊥ b)", "relative_intensity": 0, "raman_active": false, "kinetic_energy": "O 62%, Ca 24%"}, {"frequency_cm-1": 227, "symmetry": "Au (∥ b)", "relative_intensity": 0, "raman_active": false, "kinetic_energy": "O 85%"}, {"frequency_cm-1": 236, "symmetry": "Ag", "relative_intensity": null, "raman_active": true, "kinetic_energy": "O 50%, Ca 33%"}, {"frequency_cm-1": 237, "symmetry": "Bg", "relative_intensity": null, "raman_active": true, "kinetic_energy": "O 56%, Nb 33%"}, {"frequency_cm-1": 240, "symmetry": "Bg", "relative_intensity": null, "raman_active": true, "kinetic_energy": "O 73%"}, {"frequency_cm-1": 240, "symmetry": "Ag", "relative_intensity": null, "raman_active": true, "kinetic_energy": "O 73%"}, {"frequency_cm-1": 245, "symmetry": "Au (∥ b)", "relative_intensity": 13, "raman_active": false, "kinetic_energy": "O 71%, Nb 20%"}, {"frequency_cm-1": 255, "symmetry": "Bg", "relative_intensity": null, "raman_active": true, "kinetic_energy": "O 71%, Nb 16%"}, {"frequency_cm-1": 258, "symmetry": "Au (∥ b)", "relative_intensity": 6, "raman_active": false, "kinetic_energy": "O 62%, Nb 26%"}, {"frequency_cm-1": 259, "symmetry": "Bu (⊥ b)", "relative_intensity": 5, "raman_active": false, "kinetic_energy": "O 65%, Nb 23%"}, {"frequency_cm-1": 259, "symmetry": "Ag", "relative_intensity": null, "raman_active": true, "kinetic_energy": "O 64%, Ca 17%"}, {"frequency_cm-1": 272, "symmetry": "Bu (⊥ b)", "relative_intensity": 0, "raman_active": false, "kinetic_energy": "O 56%, Nb 23%"}, {"frequency_cm-1": 274, "symmetry": "Au (∥ b)", "relative_intensity": 8, "raman_active": false, "kinetic_energy": "O 83%", "motion": "turns P₂O₇ groups"}, {"frequency_cm-1": 275, "symmetry": "Bg", "relative_intensity": null, "raman_active": true, "kinetic_energy": "O 53%, Nb 39%"}, {"frequency_cm-1": 278, "symmetry": "Au (∥ b)", "relative_intensity": 13, "raman_active": false, "kinetic_energy": "Ca 41%, O 37%"}, {"frequency_cm-1": 279, "symmetry": "Ag", "relative_intensity": null, "raman_active": true, "kinetic_energy": "O 48%, Ca 33%"}, {"frequency_cm-1": 283, "symmetry": "Bu (⊥ b)", "relative_intensity": 19, "raman_active": false, "kinetic_energy": "O 43%, Nb 31%, Ca 20%"}, {"frequency_cm-1": 286, "symmetry": "Au (∥ b)", "relative_intensity": 7, "raman_active": false, "kinetic_energy": "O 80%"}, {"frequency_cm-1": 288, "symmetry": "Bg", "relative_intensity": null, "raman_active": true, "kinetic_energy": "O 61%, Nb 27%"}, {"frequency_cm-1": 290, "symmetry": "Ag", "relative_intensity": null, "raman_active": true, "kinetic_energy": "O 59%, Nb 27%"}, {"frequency_cm-1": 294, "symmetry": "Au (∥ b)", "relative_intensity": 4, "raman_active": false, "kinetic_energy": "O 73%, P 16%", "motion": "bends P₄O₁₃ groups"}, {"frequency_cm-1": 295, "symmetry": "Bu (⊥ b)", "relative_intensity": 14, "raman_active": false, "kinetic_energy": "O 53%, Nb 34%"}, {"frequency_cm-1": 300, "symmetry": "Ag", "relative_intensity": null, "raman_active": true, "kinetic_energy": "O 56%, Nb 31%"}, {"frequency_cm-1": 307, "symmetry": "Au (∥ b)", "relative_intensity": 1, "raman_active": false, "kinetic_energy": "O 84%", "motion": "bends P₄O₁₃ groups"}, {"frequency_cm-1": 309, "symmetry": "Bu (⊥ b)", "relative_intensity": 16, "raman_active": false, "kinetic_energy": "O 61%, Nb 31%"}, {"frequency_cm-1": 313, "symmetry": "Bg", "relative_intensity": null, "raman_active": true, "kinetic_energy": "O 70%, Ca 24%", "motion": "bends P₄O₁₃ groups"}, {"frequency_cm-1": 315, "symmetry": "Ag", "relative_intensity": null, "raman_active": true, "kinetic_energy": "O 74%, P 17%", "motion": "bends P₄O₁₃ groups"}, {"frequency_cm-1": 323, "symmetry": "Bu (⊥ b)", "relative_intensity": 6, "raman_active": false, "kinetic_energy": "O 85%", "motion": "bends P₄O₁₃ groups"}, {"frequency_cm-1": 326, "symmetry": "Bu (⊥ b)", "relative_intensity": 2, "raman_active": false, "kinetic_energy": "O 88%", "motion": "bends P₂O₇ groups"}, {"frequency_cm-1": 332, "symmetry": "Bg", "relative_intensity": null, "raman_active": true, "kinetic_energy": "O 92%", "motion": "bends P₄O₁₃ groups"}, {"frequency_cm-1": 333, "symmetry": "Ag", "relative_intensity": null, "raman_active": true, "kinetic_energy": "O 90%"}, {"frequency_cm-1": 343, "symmetry": "Bu (⊥ b)", "relative_intensity": 9, "raman_active": false, "kinetic_energy": "O 80%"}, {"frequency_cm-1": 344, "symmetry": "Au (∥ b)", "relative_intensity": 0, "raman_active": false, "kinetic_energy": "O 90%", "motion": "bends P₄O₁₃ groups"}, {"frequency_cm-1": 349, "symmetry": "Ag", "relative_intensity": null, "raman_active": true, "kinetic_energy": "O 85%", "motion": "bends P₄O₁₃ groups"}, {"frequency_cm-1": 355, "symmetry": "Bu (⊥ b)", "relative_intensity": 3, "raman_active": false, "kinetic_energy": "O 85%", "motion": "bends P₄O₁₃ groups"}, {"frequency_cm-1": 355, "symmetry": "Au (∥ b)", "relative_intensity": 0, "raman_active": false, "kinetic_energy": "O 95%"}, {"frequency_cm-1": 356, "symmetry": "Bg", "relative_intensity": null, "raman_active": true, "kinetic_energy": "O 89%", "motion": "bends P₄O₁₃ groups"}, {"frequency_cm-1": 362, "symmetry": "Ag", "relative_intensity": null, "raman_active": true, "kinetic_energy": "O 86%", "motion": "bends P₄O₁₃ groups"}, {"frequency_cm-1": 373, "symmetry": "Bg", "relative_intensity": null, "raman_active": true, "kinetic_energy": "O 92%", "motion": "bends P₄O₁₃ groups"}, {"frequency_cm-1": 383, "symmetry": "Au (∥ b)", "relative_intensity": 0, "raman_active": false, "kinetic_energy": "O 92%"}, {"frequency_cm-1": 388, "symmetry": "Bu (⊥ b)", "relative_intensity": 1, "raman_active": false, "kinetic_energy": "O 91%", "motion": "bends P₄O₁₃ groups"}, {"frequency_cm-1": 388, "symmetry": "Ag", "relative_intensity": null, "raman_active": true, "kinetic_energy": "O 89%", "motion": "bends P₄O₁₃ groups"}, {"frequency_cm-1": 390, "symmetry": "Au (∥ b)", "relative_intensity": 0, "raman_active": false, "kinetic_energy": "O 95%", "motion": "bends P₂O₇ groups"}, {"frequency_cm-1": 397, "symmetry": "Bg", "relative_intensity": null, "raman_active": true, "kinetic_energy": "O 90%", "motion": "bends P₂O₇ groups"}, {"frequency_cm-1": 402, "symmetry": "Ag", "relative_intensity": null, "raman_active": true, "kinetic_energy": "O 89%", "motion": "bends P₄O₁₃ groups"}, {"frequency_cm-1": 406, "symmetry": "Bg", "relative_intensity": null, "raman_active": true, "kinetic_energy": "O 82%", "motion": "bends P₄O₁₃ groups"}, {"frequency_cm-1": 406, "symmetry": "Bu (⊥ b)", "relative_intensity": 2, "raman_active": false, "kinetic_energy": "O 78%, P 17%", "motion": "bends P₄O₁₃ groups"}, {"frequency_cm-1": 407, "symmetry": "Au (∥ b)", "relative_intensity": 0, "raman_active": false, "kinetic_energy": "O 94%", "motion": "bends P₄O₁₃ groups"}, {"frequency_cm-1": 407, "symmetry": "Ag", "relative_intensity": null, "raman_active": true, "kinetic_energy": "O 91%", "motion": "bends P₂O₇ groups"}, {"frequency_cm-1": 417, "symmetry": "Bu (⊥ b)", "relative_intensity": 4, "raman_active": false, "kinetic_energy": "O 90%", "motion": "bends P₂O₇ groups"}, {"frequency_cm-1": 426, "symmetry": "Bu (⊥ b)", "relative_intensity": 7, "raman_active": false, "kinetic_energy": "O 89%", "motion": "bends P₄O₁₃ groups"}, {"frequency_cm-1": 429, "symmetry": "Bg", "relative_intensity": null, "raman_active": true, "kinetic_energy": "O 95%", "motion": "bends P₄O₁₃ groups"}, {"frequency_cm-1": 437, "symmetry": "Ag", "relative_intensity": null, "raman_active": true, "kinetic_energy": "O 93%", "motion": "bends P₂O₇ groups"}, {"frequency_cm-1": 467, "symmetry": "Bg", "relative_intensity": null, "raman_active": true, "kinetic_energy": "O 62%, P 38%", "motion": "bends P₄O₁₃ groups"}, {"frequency_cm-1": 479, "symmetry": "Au (∥ b)", "relative_intensity": 0, "raman_active": false, "kinetic_energy": "O 85%", "motion": "bends P₄O₁₃ groups"}, {"frequency_cm-1": 486, "symmetry": "Bu (⊥ b)", "relative_intensity": 17, "raman_active": false, "kinetic_energy": "O 61%, P 38%", "motion": "bends P₄O₁₃ groups"}, {"frequency_cm-1": 489, "symmetry": "Ag", "relative_intensity": null, "raman_active": true, "kinetic_energy": "O 76%, P 22%", "motion": "bends P₄O₁₃ groups"}, {"frequency_cm-1": 498, "symmetry": "Bu (⊥ b)", "relative_intensity": 6, "raman_active": false, "kinetic_energy": "O 64%, P 33%", "motion": "bends P₂O₇ groups"}, {"frequency_cm-1": 501, "symmetry": "Ag", "relative_intensity": null, "raman_active": true, "kinetic_energy": "O 65%, P 31%", "motion": "bends P₄O₁₃ groups"}, {"frequency_cm-1": 501, "symmetry": "Au (∥ b)", "relative_intensity": 0, "raman_active": false, "kinetic_energy": "O 56%, P 39%", "motion": "bends P₄O₁₃ groups"}, {"frequency_cm-1": 510, "symmetry": "Ag", "relative_intensity": null, "raman_active": true, "kinetic_energy": "O 70%, P 26%", "motion": "bends P₂O₇ groups"}, {"frequency_cm-1": 517, "symmetry": "Bu (⊥ b)", "relative_intensity": 2, "raman_active": false, "kinetic_energy": "O 54%, P 42%", "motion": "bends P₂O₇ groups"}, {"frequency_cm-1": 521, "symmetry": "Bu (⊥ b)", "relative_intensity": 5, "raman_active": false, "kinetic_energy": "O 61%, P 32%", "motion": "bends P₄O₁₃ groups"}, {"frequency_cm-1": 526, "symmetry": "Bg", "relative_intensity": null, "raman_active": true, "kinetic_energy": "O 63%, P 35%", "motion": "bends P₄O₁₃ groups"}, {"frequency_cm-1": 527, "symmetry": "Ag", "relative_intensity": null, "raman_active": true, "kinetic_energy": "O 59%, P 38%", "motion": "bends P₂O₇ groups"}, {"frequency_cm-1": 530, "symmetry": "Bg", "relative_intensity": null, "raman_active": true, "kinetic_energy": "O 58%, P 33%", "motion": "bends P₄O₁₃ groups"}, {"frequency_cm-1": 544, "symmetry": "Bu (⊥ b)", "relative_intensity": 7, "raman_active": false, "kinetic_energy": "O 64%, P 34%", "motion": "bends P₄O₁₃ groups"}, {"frequency_cm-1": 562, "symmetry": "Au (∥ b)", "relative_intensity": 0, "raman_active": false, "kinetic_energy": "O 55%, P 44%", "motion": "bends P₄O₁₃ groups"}, {"frequency_cm-1": 563, "symmetry": "Bg", "relative_intensity": null, "raman_active": true, "kinetic_energy": "P 51%, O 49%", "motion": "bends P₂O₇ groups"}, {"frequency_cm-1": 571, "symmetry": "Au (∥ b)", "relative_intensity": 0, "raman_active": false, "kinetic_energy": "O 66%, P 33%", "motion": "bends P₄O₁₃ groups"}, {"frequency_cm-1": 571, "symmetry": "Ag", "relative_intensity": null, "raman_active": true, "kinetic_energy": "O 58%, P 42%", "motion": "bends P₄O₁₃ groups"}, {"frequency_cm-1": 578, "symmetry": "Ag", "relative_intensity": null, "raman_active": true, "kinetic_energy": "O 64%, P 35%", "motion": "bends P₄O₁₃ groups"}, {"frequency_cm-1": 578, "symmetry": "Au (∥ b)", "relative_intensity": 0, "raman_active": false, "kinetic_energy": "O 50%, P 50%", "motion": "bends P₂O₇ groups"}, {"frequency_cm-1": 587, "symmetry": "Bu (⊥ b)", "relative_intensity": 0, "raman_active": false, "kinetic_energy": "O 63%, P 32%", "motion": "bends P₂O₇ groups"}, {"frequency_cm-1": 598, "symmetry": "Bg", "relative_intensity": null, "raman_active": true, "kinetic_energy": "O 61%, P 30%", "motion": "bends P₄O₁₃ groups"}, {"frequency_cm-1": 602, "symmetry": "Bu (⊥ b)", "relative_intensity": 0, "raman_active": false, "kinetic_energy": "O 57%, P 32%", "motion": "bends P₄O₁₃ groups"}, {"frequency_cm-1": 603, "symmetry": "Ag", "relative_intensity": null, "raman_active": true, "kinetic_energy": "O 64%, P 29%", "motion": "bends P₂O₇ groups"}, {"frequency_cm-1": 613, "symmetry": "Au (∥ b)", "relative_intensity": 0, "raman_active": false, "kinetic_energy": "O 56%, P 36%", "motion": "bends P₂O₇ groups"}, {"frequency_cm-1": 618, "symmetry": "Bg", "relative_intensity": null, "raman_active": true, "kinetic_energy": "O 58%, P 34%"}, {"frequency_cm-1": 627, "symmetry": "Bu (⊥ b)", "relative_intensity": 0, "raman_active": false, "kinetic_energy": "O 62%, P 31%", "motion": "bends P₄O₁₃ groups"}, {"frequency_cm-1": 629, "symmetry": "Bg", "relative_intensity": null, "raman_active": true, "kinetic_energy": "O 62%, P 29%"}, {"frequency_cm-1": 636, "symmetry": "Au (∥ b)", "relative_intensity": 0, "raman_active": false, "kinetic_energy": "O 63%, P 32%", "motion": "bends P₄O₁₃ groups"}, {"frequency_cm-1": 639, "symmetry": "Ag", "relative_intensity": null, "raman_active": true, "kinetic_energy": "O 63%, P 32%", "motion": "bends P₄O₁₃ groups"}, {"frequency_cm-1": 691, "symmetry": "Au (∥ b)", "relative_intensity": 0, "raman_active": false, "kinetic_energy": "O 51%, P 48%", "motion": "stretches P–O symmetrically"}, {"frequency_cm-1": 703, "symmetry": "Ag", "relative_intensity": null, "raman_active": true, "kinetic_energy": "O 52%, P 48%", "motion": "stretches P–O symmetrically"}, {"frequency_cm-1": 723, "symmetry": "Bu (⊥ b)", "relative_intensity": 1, "raman_active": false, "kinetic_energy": "P 65%, O 35%", "motion": "stretches P–O symmetrically"}, {"frequency_cm-1": 726, "symmetry": "Ag", "relative_intensity": null, "raman_active": true, "kinetic_energy": "P 66%, O 34%", "motion": "stretches P–O symmetrically"}, {"frequency_cm-1": 745, "symmetry": "Bg", "relative_intensity": null, "raman_active": true, "kinetic_energy": "P 59%, O 40%", "motion": "stretches P–O"}, {"frequency_cm-1": 752, "symmetry": "Bu (⊥ b)", "relative_intensity": 0, "raman_active": false, "kinetic_energy": "P 58%, O 41%", "motion": "stretches P–O"}, {"frequency_cm-1": 797, "symmetry": "Au (∥ b)", "relative_intensity": 6, "raman_active": false, "kinetic_energy": "P 63%, O 37%", "motion": "stretches P–O"}, {"frequency_cm-1": 808, "symmetry": "Ag", "relative_intensity": null, "raman_active": true, "kinetic_energy": "P 61%, O 39%", "motion": "stretches P–O"}, {"frequency_cm-1": 904, "symmetry": "Bg", "relative_intensity": null, "raman_active": true, "kinetic_energy": "O 81%, P 19%", "motion": "stretches P–O antisymmetrically"}, {"frequency_cm-1": 904, "symmetry": "Bu (⊥ b)", "relative_intensity": 100, "raman_active": false, "kinetic_energy": "O 82%, P 18%", "motion": "stretches P–O antisymmetrically"}, {"frequency_cm-1": 913, "symmetry": "Ag", "relative_intensity": null, "raman_active": true, "kinetic_energy": "O 84%, P 16%", "motion": "stretches P–O"}, {"frequency_cm-1": 914, "symmetry": "Bg", "relative_intensity": null, "raman_active": true, "kinetic_energy": "O 65%, P 34%", "motion": "stretches P–O antisymmetrically"}, {"frequency_cm-1": 919, "symmetry": "Au (∥ b)", "relative_intensity": 57, "raman_active": false, "kinetic_energy": "O 66%, P 33%", "motion": "stretches P–O antisymmetrically"}, {"frequency_cm-1": 919, "symmetry": "Bu (⊥ b)", "relative_intensity": 57, "raman_active": false, "kinetic_energy": "O 84%, P 16%", "motion": "stretches P–O"}, {"frequency_cm-1": 937, "symmetry": "Bu (⊥ b)", "relative_intensity": 17, "raman_active": false, "kinetic_energy": "O 85%", "motion": "stretches Nb–O"}, {"frequency_cm-1": 941, "symmetry": "Ag", "relative_intensity": null, "raman_active": true, "kinetic_energy": "O 86%", "motion": "stretches Nb–O"}, {"frequency_cm-1": 945, "symmetry": "Bg", "relative_intensity": null, "raman_active": true, "kinetic_energy": "O 74%, P 26%", "motion": "stretches P–O antisymmetrically"}, {"frequency_cm-1": 954, "symmetry": "Au (∥ b)", "relative_intensity": 31, "raman_active": false, "kinetic_energy": "O 72%, P 27%", "motion": "stretches P–O antisymmetrically"}, {"frequency_cm-1": 961, "symmetry": "Bg", "relative_intensity": null, "raman_active": true, "kinetic_energy": "O 64%, P 36%", "motion": "stretches P–O antisymmetrically"}, {"frequency_cm-1": 993, "symmetry": "Ag", "relative_intensity": null, "raman_active": true, "kinetic_energy": "O 76%, P 23%", "motion": "stretches P–O"}, {"frequency_cm-1": 996, "symmetry": "Au (∥ b)", "relative_intensity": 45, "raman_active": false, "kinetic_energy": "O 70%, P 30%", "motion": "stretches P–O"}, {"frequency_cm-1": 1003, "symmetry": "Bg", "relative_intensity": null, "raman_active": true, "kinetic_energy": "O 67%, P 33%", "motion": "stretches P–O"}, {"frequency_cm-1": 1009, "symmetry": "Bu (⊥ b)", "relative_intensity": 98, "raman_active": false, "kinetic_energy": "O 68%, P 31%", "motion": "stretches P–O"}, {"frequency_cm-1": 1020, "symmetry": "Bu (⊥ b)", "relative_intensity": 6, "raman_active": false, "kinetic_energy": "O 79%, P 20%", "motion": "stretches P–O antisymmetrically"}, {"frequency_cm-1": 1031, "symmetry": "Ag", "relative_intensity": null, "raman_active": true, "kinetic_energy": "O 73%, P 26%", "motion": "stretches P–O antisymmetrically"}, {"frequency_cm-1": 1066, "symmetry": "Bg", "relative_intensity": null, "raman_active": true, "kinetic_energy": "O 90%", "motion": "stretches P–O"}, {"frequency_cm-1": 1068, "symmetry": "Bu (⊥ b)", "relative_intensity": 2, "raman_active": false, "kinetic_energy": "O 81%, P 18%", "motion": "stretches P–O"}, {"frequency_cm-1": 1079, "symmetry": "Bu (⊥ b)", "relative_intensity": 5, "raman_active": false, "kinetic_energy": "O 95%", "motion": "stretches P–O"}, {"frequency_cm-1": 1098, "symmetry": "Ag", "relative_intensity": null, "raman_active": true, "kinetic_energy": "O 92%", "motion": "stretches P–O antisymmetrically"}, {"frequency_cm-1": 1099, "symmetry": "Au (∥ b)", "relative_intensity": 6, "raman_active": false, "kinetic_energy": "O 81%, P 19%", "motion": "stretches P–O"}, {"frequency_cm-1": 1108, "symmetry": "Bu (⊥ b)", "relative_intensity": 1, "raman_active": false, "kinetic_energy": "O 94%", "motion": "stretches P–O"}, {"frequency_cm-1": 1109, "symmetry": "Ag", "relative_intensity": null, "raman_active": true, "kinetic_energy": "O 87%", "motion": "stretches P–O"}, {"frequency_cm-1": 1117, "symmetry": "Bg", "relative_intensity": null, "raman_active": true, "kinetic_energy": "O 87%", "motion": "stretches P–O"}, {"frequency_cm-1": 1118, "symmetry": "Au (∥ b)", "relative_intensity": 0, "raman_active": false, "kinetic_energy": "O 82%, P 17%", "motion": "stretches P–O"}, {"frequency_cm-1": 1151, "symmetry": "Ag", "relative_intensity": null, "raman_active": true, "kinetic_energy": "O 87%", "motion": "stretches P–O"}, {"frequency_cm-1": 1162, "symmetry": "Bu (⊥ b)", "relative_intensity": 3, "raman_active": false, "kinetic_energy": "O 81%, P 19%", "motion": "stretches P–O"}, {"frequency_cm-1": 1165, "symmetry": "Ag", "relative_intensity": null, "raman_active": true, "kinetic_energy": "O 76%, P 24%", "motion": "stretches P–O"}, {"frequency_cm-1": 1201, "symmetry": "Au (∥ b)", "relative_intensity": 2, "raman_active": false, "kinetic_energy": "O 72%, P 28%", "motion": "stretches P–O antisymmetrically"}, {"frequency_cm-1": 1238, "symmetry": "Bu (⊥ b)", "relative_intensity": 2, "raman_active": false, "kinetic_energy": "O 65%, P 35%", "motion": "stretches P–O"}, {"frequency_cm-1": 1240, "symmetry": "Ag", "relative_intensity": null, "raman_active": true, "kinetic_energy": "O 63%, P 37%", "motion": "stretches P–O antisymmetrically"}, {"frequency_cm-1": 1257, "symmetry": "Bu (⊥ b)", "relative_intensity": 33, "raman_active": false, "kinetic_energy": "O 60%, P 39%", "motion": "stretches P–O antisymmetrically"}, {"frequency_cm-1": 1260, "symmetry": "Bg", "relative_intensity": null, "raman_active": true, "kinetic_energy": "O 62%, P 38%", "motion": "stretches P–O antisymmetrically"}, {"frequency_cm-1": 1267, "symmetry": "Au (∥ b)", "relative_intensity": 11, "raman_active": false, "kinetic_energy": "O 62%, P 38%", "motion": "stretches P–O antisymmetrically"}, {"frequency_cm-1": 1272, "symmetry": "Au (∥ b)", "relative_intensity": 34, "raman_active": false, "kinetic_energy": "O 59%, P 41%", "motion": "stretches P–O"}, {"frequency_cm-1": 1272, "symmetry": "Bg", "relative_intensity": null, "raman_active": true, "kinetic_energy": "O 58%, P 42%", "motion": "stretches P–O antisymmetrically"}, {"frequency_cm-1": 1272, "symmetry": "Bu (⊥ b)", "relative_intensity": 5, "raman_active": false, "kinetic_energy": "O 59%, P 41%", "motion": "stretches P–O antisymmetrically"}, {"frequency_cm-1": 1277, "symmetry": "Ag", "relative_intensity": null, "raman_active": true, "kinetic_energy": "O 59%, P 41%", "motion": "stretches P–O antisymmetrically"}, {"frequency_cm-1": 1287, "symmetry": "Ag", "relative_intensity": null, "raman_active": true, "kinetic_energy": "O 63%, P 37%", "motion": "stretches P–O antisymmetrically"}, {"frequency_cm-1": 1317, "symmetry": "Ag", "relative_intensity": null, "raman_active": true, "kinetic_energy": "O 60%, P 40%", "motion": "stretches P–O antisymmetrically"}, {"frequency_cm-1": 1324, "symmetry": "Bu (⊥ b)", "relative_intensity": 1, "raman_active": false, "kinetic_energy": "O 61%, P 39%", "motion": "stretches P–O antisymmetrically"}]}, "structure": {"cell": {"a": 13.336, "b": 10.656, "c": 12.419, "beta": 96.1}, "sites": [["Ca", "4i", 0.2247, 0, 0.6363], ["Nb", "4g", 0, 0.2449, 0], ["Nb", "4i", 0.2862, 0, 0.3215], ["P", "4i", 0.1402, 0, 0.9091], ["P", "4i", 0.3431, 0, 0.0428], ["P", "8j", 0.0602, 0.2632, 0.6027], ["P", "8j", 0.1101, 0.2399, 0.2674], ["O", "4h", 0, 0.3302, 0.5], ["O", "4i", 0.1265, 0, 0.7897], ["O", "4i", 0.2593, 0, 0.9424], ["O", "4i", 0.2774, 0, 0.4589], ["O", "4i", 0.2971, 0, 0.1459], ["O", "8j", 0.0237, 0.1946, 0.3381], ["O", "8j", 0.0571, 0.2394, 0.1498], ["O", "8j", 0.0946, 0.3817, 0.9726], ["O", "8j", 0.0987, 0.116, 0.9647], ["O", "8j", 0.1018, 0.3692, 0.6756], ["O", "8j", 0.1308, 0.1688, 0.5689], ["O", "8j", 0.1506, 0.3639, 0.3005], ["O", "8j", 0.1845, 0.1317, 0.2778]], "relaxed_in": "r²SCAN", "starting_structure": "a measured one from the Crystallography Open Database"}, "ground_state": {"method": "r²SCAN", "program": "dft", "energy_above_hull_meV_per_atom": 0, "magnetic_order": "none"}, "notes_on_the_results": {"notes": ["The second strongest line, at 1009 cm⁻¹, is 98% as strong as the strongest, so a small error could make them change places.", "The Born charges, as means over directions and each element's atoms, are 2.79 for Ca, 6.34 for Nb, 4.24 for P and −1.95 for O. A line's dipole needn't follow from the mean Born charges, since their principal values run from 4.93 to 7.88 for Nb, from 3.11 to 5.42 for P and from −5.13 to −0.84 for O."]}, "run_times": {"this_property": ["r²SCAN DFPT Γ-point phonons, permittivity and Born charges with their ground state (60 atoms, 24 k-points, further k-points of its own for the field's response): 6.3 min on 16 vCPUs (AMD EPYC)."]}}